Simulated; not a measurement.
{"formula": "CsTlRuO4", "space_group": "I-4", "property": "electric field gradients and quadrupole couplings", "method": {"name": "r²SCAN+rVV10", "program": "dft", "known_error": "In our tests on 74 crystals, none a known magnet or with a U, 83 quadrupole couplings lay typically 10% from the measured ones, but small ones can be far off, and in four salts with nearly degenerate d orbitals Fe's Mössbauer splittings were mostly 1.6 to 3 times too large."}, "notes": ["The gradients are for atoms at rest. Vzz is the tensor's principal value of largest size. A coupling is the size of eQVzz/h, for the isotope's tabulated quadrupole moment Q (Stone, IAEA, INDC(NDS)-0833, 2021).", "Spin–orbit coupling is left out, which can move the gradients at and beside Tl. In our tests it moved some heavy elements' by next to nothing, and Bi's in Bi₂Se₃ by over half.", "We haven't compared a gradient at Tl with measurement, so the known error doesn't cover it.", "The gradients are those of the magnetic state, whose order, uneven filling of the orbitals or slight distortion can give a site a gradient or an asymmetry that the structure's symmetry forbids. Where it makes a site's atoms differ, the largest is given. An NQR line leaves out the hyperfine field of that order, which would split it.", "The remaining notes are on the crystal's structure and ground state.", "Without a U, the gap in r²SCAN+rVV10 of a compound with moments on an open d shell can be several times too narrow.", "With spin–orbit coupling a gap in r²SCAN+rVV10 is usually too narrow, so it needn't be nearer the real one than the gap without.", "The magnetic orders were compared without spin–orbit coupling, which is strong on Ru, and can change which is lowest.", "r²SCAN+rVV10 can choose the wrong magnetic order, or give one to a crystal that really has none."], "structure": {"cell": {"a": 6.739, "c": 8.527}, "sites": [["Cs", "2a", 0, 0, 0], ["Tl", "2b", 0, 0, 0.5], ["Ru", "2c", 0, 0.5, 0.25], ["O", "8g", 0.1299, 0.3241, 0.3655]], "relaxed_in": "r²SCAN+rVV10", "starting_structure": "a calculated one from the Alexandria database"}, "values": {"sites": {"Cs": {"Vzz_1e21_V_per_m2": 8.61, "asymmetry": 0.0, "isotope": "133Cs", "quadrupole_coupling_size_MHz": 0.714, "highest_NQR_line_MHz": 0.153}, "Tl": {"Vzz_1e21_V_per_m2": 8.89, "asymmetry": 0.0}, "Ru": {"Vzz_1e21_V_per_m2": 2.93, "asymmetry": 0.0, "isotope": "101Ru", "quadrupole_coupling_size_MHz": 32.6, "highest_NQR_line_MHz": 9.78}, "O": {"Vzz_1e21_V_per_m2": 9.08, "asymmetry": 0.03, "Vzz_axis": "towards a neighbouring Ru", "isotope": "17O", "quadrupole_coupling_size_MHz": 5.62, "highest_NQR_line_MHz": 1.68}}}, "ground_state": {"method": "r²SCAN+rVV10", "program": "dft", "energy_above_hull_meV_per_atom": 177, "magnetic_order": "antiferromagnetic"}, "notes_on_the_results": {"notes": ["Among the atoms of O, Vzz lies along 4 different directions.", "By Löwdin's projections, O's p orbital along the axis of Vzz holds 1.42 electrons, and the two across it 1.68 each on average. These counts move charge from anions to cations, so they compare only between sites with like neighbours, and to about 0.03 electron. In our tests such counts followed large changes of a gradient, but not always those of about 10%."]}, "run_times": {"this_property": ["r²SCAN+rVV10 single point with electric field gradients (14 atoms, 96 k-points, spin-polarised): 20 s on 16 vCPUs (Intel Xeon).", "r²SCAN+rVV10 single point (14 atoms, 96 k-points, spin-polarised): 22 s on 16 vCPUs (Intel Xeon).", "Together these used 11 vCPU-minutes."]}}